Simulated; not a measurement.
{"formula": "K2NiBr5", "space_group": "P4/mmm", "property": "magnetic ground state among collinear orders", "method": {"name": "r²SCAN+U+rVV10 (U = 2.4 eV on Ni)", "program": "dft", "known_error": "On oxides and halides with a U in our tests, it told rightly whether a magnet has a net moment or is an antiferromagnet in 158 of 184, missed measured ordered moments by 0.3 μB on average, and gave an order to 10 of 11 that really have none. Its competing phases and elements may have used any of our builds. Put on one zero, their energies agreed within 0.13 meV per atom in nine of ten, but about one magnetic run in fifty ended in another state."}, "notes": ["The moments are spins alone, and a site's is that within a sphere whose radius is about 0.4 of its atom's shortest bond.", "A label such as Br2 counts that element's sites, in the structure's order."], "caution": "Some of these results are doubtful; see the notes after them.", "structure": {"cell": {"a": 6.955, "c": 5.105}, "sites": [["K", "2e", 0, 0.5, 0.5], ["Ni", "1a", 0, 0, 0], ["Br", "1b", 0, 0, 0.5], ["Br", "4j", 0.2498, 0.2498, 0]], "relaxed_in": "r²SCAN+U+rVV10 (U = 2.4 eV on Ni)", "starting_structure": "a calculated one, made by putting other elements into a structure from the Materials Project or the Crystallography Open Database and relaxing it with the learned potential PET-OMat"}, "values": {"magnetic_order": "antiferromagnetic", "kind_of_order_is_decided_in_this_method": true, "net_moment_μB_per_formula_unit": 0.0, "site_moments_μB": {"Ni": [1.4, -1.4], "Br2": [0.07, -0.07]}, "list_of_orders": [{"order": "the ground state's order (spins opposed in all of the Ni–Ni pairs at 5.08 Å and none at 6.99 Å)", "energy_meV_per_magnetic_atom": -67}, {"order": "spins opposed in all of the Ni–Ni pairs at 5.08 Å and half at 6.99 Å", "energy_meV_per_magnetic_atom": -19.1}, {"order": "parallel spins", "energy_meV_per_magnetic_atom": 0}, {"order": "spins opposed in all of the Ni–Ni pairs at 5.08 Å and all at 6.99 Å", "energy_meV_per_magnetic_atom": 17.7}]}, "ground_state": {"method": "r²SCAN+U+rVV10", "program": "dft", "energy_above_hull_meV_per_atom": 101}, "notes_on_the_results": {"notes": ["By their coarse meshes of k-points, the list's energies can be several meV off.", "Spins are opposed in all of the Ni–Ni pairs at 5.11 Å and in none at 6.95 Å. The spins form alternating (001) layers, 5.1 Å apart. The pairs that Br bridges at over 140° are Ni–Br–Ni at 5.11 Å (180°), all opposed.", "This is the lowest state found from nine collinear starts. The list's distances and energies, per Ni, are from rougher runs with fewer k-points, on the structure relaxed from parallel spins. With the two compared states relaxed and with the full k-points, this state lies 73 meV per Ni below parallel spins. The list leaves out further states, from +47 up.", "The electrons with a U may settle in several states, and this is the lowest that a search found in this cell.", "The crystal comes out as a metal with its U, which suits insulators: a U favours moments, and an order of charges or orbitals that would open a gap can be missed."]}}